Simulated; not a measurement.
{"step": "Hf(CH3O)(MeCp)2(CH3)* + H* → Hf(MeCp)2(CH3)* + CH3OH*", "abbreviations": {"MeCp": "methylcyclopentadienyl, C6H7"}, "face": "HfSi(210)", "about": "Part of a network of reactions for the thermal atomic layer deposition of HfSi on itself. The slab was cut from the crystal at rev-vdW-DF2's lattice (a = 6.878, b = 3.778, c = 5.234 Å), and is 6.0 Å thick, with its lowest 42% of atoms held and Si outermost. In rev-vdW-DF2 it had the lowest surface energy of 39 endings of 9 low-index faces that aren't polar, each in its smallest cell, at chemical potentials midway between those of the film's equilibria with its two neighbouring solids. In rev-vdW-DF2's tests of this slab with Cl, CO and an adatom, a finer k-mesh than the energies' moved an energy of adsorption by up to 0.004 eV (0.2%), a wider cell (where the site was the same) by 0.009 eV (0.5%), and more held layers by 0.07 eV (4.1%), where the percentages are of those energies' mean size.", "method": "Plane-wave PAW DFT in our DFT code. rev-vdW-DF2 made the structures and vibrations, from starts that learned potentials proposed, and r²SCAN+rVV10, optB88-vdW and RPBE are single points on those structures. optB88-vdW is close kin to rev-vdW-DF2, so their agreement shows little, and RPBE has no dispersion, so it binds large fragments too weakly. A star marks what is adsorbed. Each fragment is alone in its cell on a clean face, where a film that grows is crowded and rough. Energies are electronic, with no zero-point energy unless they say so. The slab is Hf48Si48, with its lowest 40 atoms held, in a cell of 2.14 nm² by 27.5 Å, with a dipole correction. Its k-mesh is 2×2 shifted for structures and 2×2 shifted for energies, which are extrapolated from a Gaussian smearing of 0.2 eV. Each energy had a search for lower electronic states. rev-vdW-DF2's also tested for a magnet, and the other methods have spin only where it found one. Wavenumbers are with the slab held still, so by the reduced mass the stretch of a bond to one of its atoms is too low, by up to about half where that atom is much the lighter. Reactants and products are each at their lowest found, and apart, from runs that aren't among those timed here. For a metal complex that any cycle doses, a whole silane, H2, O2, O3 and N2O, that is only among the forms in which it lands from the gas. Atoms count as bonded within 1.22 times the sum of their covalent radii plus 0.1 Å, and hollows of different stacking aren't told apart.", "search": "The learned potential PET-MAD began 36 scans and 80 guesses with the bonds half made, and refined the lowest, which it also tried at 24 other places. Another learned potential climbed from 32 copies of the lowest tops. DFT tried 4 of the lowest paths, and a lower one may exist. Moves between sites and conformers are taken to be faster than the step. One calculator jumped between all these structures, which is the likely cause of any warning on its trajectory's energy.", "known_errors": ["Against 15 barriers of small molecules on Ru, Rh, Ir and NiAl, derived from measurements (three are those of functionals that match molecular beams, one of them RPBE), the mean absolute error was 0.41 eV (46% of the mean size) in rev-vdW-DF2, 0.50 (55%) in r²SCAN+rVV10, 0.35 (39%) in optB88-vdW and 0.16 (18%) in RPBE. On average rev-vdW-DF2 put the 7 from the gas 0.56 eV (77%) too low, the 5 splittings on the surface 0.29 eV (31%) too low and the 3 recombinations 0.28 eV (22%) too high. In rev-vdW-DF2, 29 differences between them of over 0.2 eV (0.87 on average) were 58% off, and 86% had the right sign. So rev-vdW-DF2 missed our pass mark (0.2 eV and 25%, with differences under 50% off and 85% right in sign). RPBE met it. Trends between faces are barely tested. No measured case had a halogen, a precursor or a large ligand, or was on Mo or a silicide.", "In all 26 whole reactions that were checked against tabulated enthalpies (of metal halides, carbonyls and RuO₄), all four methods put the way from the gaseous precursor to the film too far uphill, by a mean 1.6 to 1.9 eV a molecule (47% to 57% of the mean size). Their spread doesn't show this error, and how it's shared among the steps is unknown.", "A random 162 steps were searched again on PET-MAD alone, about three times as hard and from another seed. In rev-vdW-DF2 its top was over 0.1 eV lower (about 14% of a typical barrier) in 24, and that much higher in 11. Only 10 of the lower ones were converged saddles that lead to the products, and those were at most 0.5 eV lower.", "As a test of the program alone, VASP made r²SCAN+rVV10 single points on the same structures for 1099 steps of smaller fragments without spin. Its barriers differed from our DFT code's by a mean 0.004 eV (0.6% of their mean size), and by at most 0.03."], "outcome": "The top is a saddle that was converged on DFT's forces, with a negative curvature along its mode. DFT relaxations from its two sides gave the structures before and after it. Those could stop at 0.05 eV/Å, so either may be a shelf and no true minimum.", "top_above_the_reactants_eV": {"rev-vdW-DF2": 1.69, "r²SCAN+rVV10": 1.75, "optB88-vdW": 1.78, "RPBE": 1.58, "range": "0.20 eV, 12% of their mean size (0.09 eV without RPBE)"}, "reaction_energy_eV": {"rev-vdW-DF2": 0.52, "r²SCAN+rVV10": 0.55, "optB88-vdW": 0.71, "RPBE": 0.64, "range": "0.19 eV, 31% of their mean size (0.19 eV without RPBE)", "signs": "agree"}, "rates": {"about": "By transition-state theory, at kT/h over the highest in free energy of the top and the two sides, with no tunnelling, diffusion or count of equivalent paths. Where two fragments meet, a constant is per site, and is to be multiplied by both coverages. The adsorbate's atoms vibrate harmonically on a rigid slab, with imaginary modes and those under 50 cm⁻¹ raised to that, which understates the entropy of what is loosely bound.", "°C": [200, 300, 400], "forward": {"rev-vdW-DF2_zero_point_change_to_the_top_eV": -0.04, "rev-vdW-DF2_prefactor_over_the_top_at_300_°C_per_s": "1.0e+13", "log10_rate_constant_per_s": {"rev-vdW-DF2": [-4.6, -1.5, 0.7], "r²SCAN+rVV10": [-5.2, -2.0, 0.3], "optB88-vdW": [-5.6, -2.3, 0.0], "RPBE": [-3.5, -0.5, 1.5], "range": [2.1, 1.8, 1.5], "range_without_RPBE": [1.0, 0.8, 0.7]}}, "backward": {"rev-vdW-DF2_zero_point_change_to_the_top_eV": -0.03, "rev-vdW-DF2_prefactor_over_the_top_at_300_°C_per_s": "1.5e+11", "log10_rate_constant_per_s": {"rev-vdW-DF2": [-0.9, 1.2, 2.6], "r²SCAN+rVV10": [-1.2, 0.9, 2.4], "optB88-vdW": [0.2, 2.1, 3.4], "RPBE": [1.5, 3.2, 4.3], "range": [2.7, 2.3, 1.9], "range_without_RPBE": [1.4, 1.2, 1.0]}}}, "in_rev-vdW-DF2": {"apart": {"Hf(CH3O)(MeCp)2(CH3)*": "Hf to 1 Hf and 1 Si; C to 1 Hf; H to 1 Hf (×2); O to 1 Hf", "H*": "H to 2 Hf", "Hf(MeCp)2(CH3)*": "Hf to 3 Hf and 2 Si; C to 1 Hf (×3); H to 1 Hf (×2)", "CH3OH*": "O to 1 Hf"}, "along_the_path": {"before": {"eV_against_the_top_on_the_structures_mesh": -1.37, "parting_Hf1–O36_Å": 2.25, "forming_O36–H37_Å": 2.4, "bonded": "Hf to 1 Si; C to 1 Hf; H to 1 Hf (×2); O to 1 Hf; H to 2 Hf"}, "top": {"eV_against_the_top_on_the_structures_mesh": 0.0, "parting_Hf1–O36_Å": 2.41, "forming_O36–H37_Å": 1.24, "bonded": "Hf to 1 Si; C to 1 Hf; H to 1 Hf (×3); O to 1 Hf"}, "after": {"eV_against_the_top_on_the_structures_mesh": -0.51, "parting_Hf1–O36_Å": 3.75, "forming_O36–H37_Å": 0.98, "bonded": "Hf to 1 Hf and 1 Si; C to 1 Hf; H to 1 Hf (×2); O to 1 Hf"}}, "at_the_top": {"bonds_to_the_slab_Å": {"Hf1–Si(s)": [2.99], "C2–Hf(s)": [2.62], "H4–Hf(s)": [2.21], "H5–Hf(s)": [2.25], "O36–Hf(s)": [2.42], "H37–Hf(s)": [2.17]}, "own_bonds_Å": {"Hf1–C2": 2.34, "Hf1–C10": 2.6, "C6–C10": 1.49, "Hf1–C11": 2.56, "C10–C11": 1.43, "Hf1–C13": 2.52, "C11–C13": 1.42, "Hf1–C15": 2.46, "C13–C15": 1.42, "Hf1–C17": 2.51, "C10–C17": 1.42, "C15–C17": 1.43, "Hf1–C23": 2.57, "C19–C23": 1.5, "Hf1–C24": 2.52, "C23–C24": 1.43, "Hf1–C26": 2.51, "C24–C26": 1.41, "Hf1–C28": 2.52, "C26–C28": 1.42, "Hf1–C30": 2.56, "C23–C30": 1.42, "C28–C30": 1.42, "Hf1–O36": 2.41, "C32–O36": 1.45, "O36–H37": 1.24}, "bader_charge_e": -0.05, "bader_charges_e": {"Hf1": 2.01, "C2": -0.45, "C6": 0.03, "C10": -0.1, "C11": -0.19, "C13": -0.12, "C15": -0.17, "C17": -0.17, "C19": 0.04, "C23": -0.13, "C24": -0.16, "C26": -0.12, "C28": -0.16, "C30": -0.14, "C32": 0.42, "O36": -1.12}, "work_function_eV": {"clean": 4.4, "with_it": 3.42}, "d_band_centre_of_the_bonded_atoms_when_clean_eV": 1.36, "largest_move_of_a_slab_atom_Å": 0.1, "wavenumbers_cm-1": "1102i 35 42 57 59 62 80 92 113 137 147 154 174 179 213 219 240 246 252 261 262 278 284 294 297 321 325 332 347 350 435 515 541 591 594 600 606 633 634 702 788 800 806 820 833 837 841 844 873 908 918 923 928 944 965 966 1009 1017 1023 1035 1039 1047 1059 1063 1073 1111 1133 1219 1222 1234 1243 1286 1346 1348 1367 1370 1380 1388 1399 1406 1413 1423 1426 1430 1440 1448 1449 1458 1479 1487 1502 2691 2779 2924 2930 2945 2946 2976 2987 2990 3017 3030 3055 3070 3085 3107 3125 3128 3137 3148 3157", "structure_Å": "Hf1 0.00 0.00 2.95; C2 2.08 0.80 2.24; H3 2.82 0.96 3.04; H4 2.58 0.06 1.57; H5 1.98 1.82 1.77; C6 -1.61 -3.30 3.63; H7 -2.02 -3.34 2.61; H8 -2.40 -2.97 4.32; H9 -1.35 -4.34 3.90; C10 -0.39 -2.45 3.72; C11 0.69 -2.46 2.79; H12 0.71 -3.01 1.85; C13 1.78 -1.74 3.36; H14 2.76 -1.63 2.90; C15 1.36 -1.22 4.60; H16 1.96 -0.62 5.28; C17 0.02 -1.66 4.82; H18 -0.57 -1.48 5.72; C19 -2.59 0.72 5.52; H20 -3.58 0.79 5.06; H21 -2.43 -0.33 5.83; H22 -2.61 1.32 6.44; C23 -1.52 1.24 4.60; C24 -0.16 1.48 4.97; H25 0.29 1.18 5.91; C26 0.46 2.25 3.96; H27 1.48 2.62 3.98; C28 -0.50 2.47 2.94; H29 -0.33 3.01 2.00; C30 -1.71 1.87 3.34; H31 -2.64 1.90 2.77; C32 -3.33 -0.85 2.60; H33 -3.94 0.03 2.33; H34 -3.17 -0.88 3.68; H35 -3.86 -1.75 2.27; O36 -2.05 -0.77 1.93; H37 -2.03 0.08 1.04; Si(s) -0.15 0.25 -0.03; Hf(s) 2.43 1.16 -0.33; Hf(s) -2.11 -1.58 -0.35"}}, "notes": ["Whatever has over nine atoms other than H is in a wider cell than the rest. Each energy is taken against its own cell's clean slab."], "run_times": ["a search for a fragment's poses with the learned potential PET-MAD (132 atoms): 1,564 s on 16 vCPUs (AMD EPYC).", "a search for a step's saddles with the learned potential PET-MAD (133 atoms): 9,188 s on 16 vCPUs (Intel Xeon).", "a run of our DFT code that needed more memory, 9 runs (133 atoms): 253 to 7,170 s each on 16 vCPUs (AMD EPYC, Intel Xeon).", "rev-vdW-DF2 search for a saddle and its ends in our DFT code, with the learned potential PET-MAD choosing the steps (133 atoms): 4,578 s on 32 vCPUs (Intel Xeon).", "rev-vdW-DF2 relaxation of a slab in our DFT code (96 atoms): 89 s on 16 vCPUs (AMD EPYC).", "rev-vdW-DF2 single point on a slab in our DFT code, with a search for lower electronic states, 2 runs (96 atoms): 72 to 690 s each on 16 vCPUs (AMD EPYC, Intel Xeon).", "r²SCAN+rVV10 single point on a slab in our DFT code, with a search for lower electronic states, 2 runs (96 to 133 atoms): 357 to 631 s each on 16 vCPUs (Intel Xeon).", "optB88-vdW single point on a slab in our DFT code, with a search for lower electronic states, 2 runs (96 to 133 atoms): 98 to 118 s each on 16 vCPUs (AMD EPYC).", "RPBE single point on a slab in our DFT code, with a search for lower electronic states, 2 runs (96 to 133 atoms): 137 to 286 s each on 16 vCPUs (Intel Xeon).", "searches for saddles and their ends with a learned potential, and not DFT (133 atoms): 36 s on one shared H100.", "rev-vdW-DF2 search for a saddle and its ends in our DFT code, with the learned potential PET-MAD choosing the steps (133 atoms): 1,553 s on 16 vCPUs (AMD EPYC).", "rev-vdW-DF2 single point on a slab in our DFT code, with a search for lower electronic states (133 atoms): 350 s on 32 vCPUs (Intel Xeon).", "rev-vdW-DF2 force constants of an adsorbate by finite differences in our DFT code, 7 runs (133 atoms): 1,294 to 4,104 s each on 32 vCPUs (AMD EPYC, Intel Xeon)."]}